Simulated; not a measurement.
{"formula": "Rb3Fe2I8", "space_group": "P1", "property": "magnetic ground state among collinear orders", "method": {"name": "r²SCAN+U+rVV10 (U = 2.5 eV on Fe)", "program": "dft", "known_error": "On oxides and halides with a U in our tests, it told rightly whether a magnet has a net moment or is an antiferromagnet in 158 of 184, missed measured ordered moments by 0.3 μB on average, and gave an order to 10 of 11 that really have none. Its competing phases and elements may have used any of our builds. Put on one zero, their energies agreed within 0.13 meV per atom in nine of ten, but about one magnetic run in fifty ended in another state."}, "notes": ["The moments are spins alone, and a site's is that within a sphere whose radius is about 0.4 of its atom's shortest bond.", "A label such as Fe1 counts that element's sites, in the structure's order.", "The values with spin–orbit coupling rest on a further run, with no atom moved and the spins started along c. All the others leave it out.", "In our tests on five chlorides and bromides, the gap in r²SCAN with a U was up to 1.5 eV too narrow.", "With a U, an order of the d orbitals can distort a crystal far more than it really does."], "caution": "Some of these results are doubtful; see the notes after them.", "values": {"magnetic_order": "antiferromagnetic", "kind_of_order_is_decided_in_this_method": true, "net_moment_μB_per_formula_unit": 0.0, "site_moments_μB": {"Fe1": [3.82, -3.82], "Fe2": [3.58, -3.58], "I4": [0.13, -0.13], "I2": [0.11, -0.11], "I7": [0.11, -0.11], "I3": [0.11, -0.11]}, "with_spin_orbit": {"sizes_of_spin_moments_μB": {"Fe": {"from": 3.58, "to": 3.81}}}, "without_it_on_the_same_k_points": {"sizes_of_spin_moments_μB": {"Fe": {"from": 3.58, "to": 3.82}}}, "list_of_orders": [{"order": "the ground state's order (spins opposed in all of the Fe1–Fe2 pairs at 5.59 Å, all at 6.22 Å, none at 6.44 Å and none at 6.65 Å)", "energy_meV_per_magnetic_atom": -8.3}, {"order": "spins opposed in all of the Fe1–Fe2 pairs at 5.59 Å, none at 6.22 Å, none at 6.44 Å and all at 6.65 Å", "energy_meV_per_magnetic_atom": -8.3}, {"order": "spins opposed in all of the Fe1–Fe2 pairs at 5.59 Å, none at 6.22 Å, all at 6.44 Å and all at 6.65 Å", "energy_meV_per_magnetic_atom": -8.1}, {"order": "spins opposed in none of the Fe1–Fe2 pairs at 5.59 Å, all at 6.22 Å, none at 6.44 Å and none at 6.65 Å", "energy_meV_per_magnetic_atom": -7.9}, {"order": "parallel spins", "energy_meV_per_magnetic_atom": 0}]}, "structure": {"cell": {"a": 8.082, "b": 8.134, "c": 10.903, "alpha": 69.17, "beta": 70.47, "gamma": 60.49}, "sites": [["Rb", "1a", 0, 0, 0], ["Rb", "1a", 0.1323, 0.1648, 0.4206], ["Rb", "1a", 0.3883, 0.4008, 0.7846], ["Fe", "1a", 0.6133, 0.5996, 0.1773], ["Fe", "1a", 0.779, 0.7871, 0.6166], ["I", "1a", 0.4059, 0.8669, 0.7018], ["I", "1a", 0.4275, 0.968, 0.097], ["I", "1a", 0.4956, 0.4182, 0.1016], ["I", "1a", 0.5719, 0.5099, 0.4297], ["I", "1a", 0.8446, 0.9813, 0.732], ["I", "1a", 0.9064, 0.8865, 0.3562], ["I", "1a", 0.9776, 0.499, 0.0827], ["I", "1a", 0.9871, 0.4098, 0.6987]], "relaxed_in": "r²SCAN+U+rVV10 (U = 2.5 eV on Fe)", "starting_structure": "a calculated one from the Alexandria database"}, "ground_state": {"method": "r²SCAN+U+rVV10", "program": "dft", "energy_above_hull_meV_per_atom": 46}, "notes_on_the_results": {"notes": ["By their coarse meshes of k-points, the list's energies can be several meV off.", "The crystal's relaxation began in space group R-3m with 13 atoms in the primitive cell, and didn't keep that symmetry.", "Spins are opposed in all of the Fe1–Fe2 pairs at 5.60 Å and in all at 6.21 Å. The spins form alternating (−1 1 2) layers, 3.2 Å apart.", "This is the lowest state found from 17 collinear starts. The list's distances and energies, per Fe, are from rougher runs with fewer k-points, on the structure relaxed from parallel spins. With the two compared states relaxed and with the full k-points, this state lies 8.7 meV per Fe below parallel spins. The list leaves out further states, from −7.9 up.", "The electrons with a U may settle in several states, and this is the lowest that a search found in this cell. The orbitals with a U have less symmetry than the starting structure, and the atoms were free to follow. A run that starts from free atoms' orbitals, with high parallel spins, ends instead in a metal. That lies 39 meV per atom above the lowest state that a search of the orbitals finds, with both on a starting guess that a learned potential had relaxed and DFT hadn't."]}}